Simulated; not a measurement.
{"formula": "LiMgAuSn", "space_group": "F-43m", "property": "surface energy and work function", "of": {"face": "(1 1 1)", "terminations": ["half a plane of Li, with Sn at 0.96 Å beneath it as cut", "half a plane of Li, with Mg at 0.96 Å beneath it as cut"]}, "method": {"name": "r²SCAN on a slab", "program": "dft", "known_error": "In our r²SCAN tests, work functions were 0.2 eV too low on average and up to 0.7 (37 faces of 16 crystals), and five elements' mean surface energies within 21% of measurement; compounds' are untested."}, "notes": ["The surface stress is rough: in our test on one face of a metal, it went from 0.8 to 1.9 N/m with the mesh and the thickness.", "The cut leaves half of one plane on each side, and a face that ends in a whole plane can have very different values.", "The cut breaks 15.8 Li–Au (3.31 Å), 15.8 Mg–Sn (3.31 Å), 10.5 Li–Mg (2.87 Å), 10.5 Li–Sn (2.87 Å), 5.3 Au–Sn (2.87 Å) and 5.3 Mg–Au (2.87 Å) bonds per nm², for the two new faces together.", "The slab's two sides differ, so its energy and stress are their means, and any pair of numbers is in the order of the terminations.", "The slab is bare and stoichiometric. A learned potential (PET-OMat) chose its cut and starting positions, from which r²SCAN relaxed it, with its middle held. A reconstruction may have been missed, and no other thickness was tried.", "The values leave out spin–orbit coupling."], "caution": "Some of these results are doubtful; see the notes after them.", "values": {"mean_surface_energy_J_per_m2": 0.57, "work_function_eV": [3.7, 3.35], "mean_tensile_surface_stress_averaged_over_directions_N_per_m": 2.5, "outer_atoms_move_out_from_slab_middle_A": [{"Li": 0.29}, {"Li": -0.15}]}, "structure": {"cell": {"a": 6.626}, "sites": [["Li", "4a", 0, 0, 0], ["Mg", "4c", 0.25, 0.25, 0.25], ["Au", "4b", 0.5, 0.5, 0.5], ["Sn", "4d", 0.75, 0.75, 0.75]], "relaxed_in": "r²SCAN", "starting_structure": "a calculated one from the Materials Project", "slab": {"atoms": 32, "thickness_A": 15.3, "surface_cell": {"a": 4.68, "b": 8.11, "gamma": 90.0}}}, "ground_state": {"method": "r²SCAN", "program": "dft", "energy_above_hull_meV_per_atom": 72, "magnetic_order": "none"}, "notes_on_the_results": {"notes": ["Relaxed in a learned potential, the crystal itself gains a little by distorting, which may have lowered this surface energy by up to 0.03 J/m².", "Another cut of this face gives 0.55 J/m², as the mean of its two sides."]}, "run_times": {"this_property": ["The learned potential PET-OMat, first guess at the structure, which DFT may not use (4 atoms): 9 s on 4 vCPUs (AMD EPYC).", "The learned potential PET-OMat, screening and relaxations of candidate slabs, 3 runs (at most 112 atoms): from 36 s (1 face) to 2.6 min (8 faces) on 16 vCPUs, summing to 4.5 min.", "r²SCAN relaxation in a fixed cell, 6 runs (cell with vacuum): from 15 s (16 atoms, 64 k-points, 5 steps) to 3.4 min (56 atoms, 20 k-points, 6 steps) on 16 vCPUs, summing to 8.1 min.", "r²SCAN single point, 8 runs: from 34 s (8 atoms, 1,386 k-points) to 1.9 min (28 atoms, 84 k-points, cell with vacuum) on 16 vCPUs, summing to 8.6 min.", "r²SCAN single point, 4 runs: from 32 s (16 atoms, 144 k-points, cell with vacuum) to 70 s (8 atoms, 1,620 k-points) on 4 vCPUs (AMD EPYC), summing to 3.4 min.", "Together these used 5.9 vCPU-hours.", "These runs were for 6 cuts of its faces together."]}}